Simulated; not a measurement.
{"formula": "HfTe", "space_group": "P4/nmm", "property": "relaxed structure and formation energy", "method": {"name": "r²SCAN+rVV10", "program": "dft", "known_error": "On layered crystals in our tests, it missed measured formation enthalpies by 0.08 eV per atom and volumes by 1.9% on average."}, "notes": ["A learned potential took the relaxation's first steps, and DFT finished it. No distortion of lower symmetry was looked for, except any that an order of spins or orbitals brings, so the crystal may be unstable against one.", "The values with spin–orbit coupling rest on a further run, with no atom moved. All the others leave it out.", "The hull is built from a list of measured and predicted phases of these elements, in the same method. Most of those were relaxed by a learned potential and then loosely by DFT, which in a few left the potential's cell as it was.", "In our tests the cohesive energies of 22 transition metals missed by 0.4 eV per atom on average, and a compound carries its elements' errors in proportion.", "The states at the Fermi level are averaged over about 0.1 eV.", "The formation energy is relative to hcp Hf and trigonal Te."], "values": {"formation_energy_eV_per_atom": -0.801, "energy_above_hull_meV_per_atom": 12, "cohesive_energy_eV_per_atom": 5.4, "band_gap_eV": 0.0, "states_at_fermi_level_per_eV_per_atom": 0.56, "unenhanced_sommerfeld_coefficient_mJ_per_K2_per_mol_of_atoms": 1.31, "density_g_per_cm3": 10.27, "volume_Å3_per_atom": 24.74, "magnetic_order": "none", "formation_energy_with_spin_orbit_eV_per_atom": -0.799, "band_gap_with_spin_orbit_eV": 0.0, "states_at_fermi_level_with_spin_orbit_per_eV_per_atom": 0.49, "dimensions_of_bonding": 2, "is_polar": false, "nearest_neighbours_Å": {"Hf–Te": 2.93}, "neighbours": {"Hf": "5 Te (4 at 2.93 and 1 at 3.03 Å) and 8 Hf (4 at 3.14 and 4 at 3.71 Å)", "Te": "5 Hf (4 at 2.93 and 1 at 3.03 Å)"}, "lowest_mixture_of_other_formulas": [{"formula": "Hf3Te2", "space_group": "I4/mmm", "share_of_atoms": 0.536, "formation_energy_eV_per_atom": -0.709, "structure_is_from": "the Materials Project"}, {"formula": "Hf5Te8", "space_group": "C2/m", "share_of_atoms": 0.464, "formation_energy_eV_per_atom": -0.935, "structure_is_by_analogy": true}], "energy_above_that_mixture_meV_per_atom": 12}, "structure": {"origin_choice": 2, "cell": {"a": 3.707, "c": 7.201}, "sites": [["Hf", "2c", 0.25, 0.25, 0.1197], ["Te", "2c", 0.25, 0.25, 0.6987]], "relaxed_in": "r²SCAN+rVV10", "before_relaxation": {"source": "a calculated one from the Alexandria database", "space_group": "P4/nmm", "origin_choice": 2, "cell": {"a": 3.721, "c": 7.279}, "sites": [["Hf", "2c", 0.25, 0.25, 0.1184], ["Te", "2c", 0.25, 0.25, 0.6984]]}}, "notes_on_the_results": {"notes": ["The strongest bonds, judged by their lengths, form layers, and the shortest contact between those is Te–Te at 3.88 Å.", "Only estimates put some other structures of this formula higher, so one may still be lower. They rest partly on a stored DFT result in the DFT code's r²SCAN+D4, shifted by a fit to the scale of the DFT code's r²SCAN+rVV10, and partly on a structure that a learned potential relaxed, and DFT didn't. The nearest are in space groups P-6m2 and Pnma, and are estimated to lie about 25 and 25 meV per atom higher.", "The relaxed crystal is itself among the listed phases, one from Alexandria.", "No lower state came from starting with parallel spins."]}, "run_times": {"relaxation_and_ground_state": ["The learned potential PET-MAD, first guess at the structure, which DFT may not use (4 atoms): 11 s on 4 vCPUs (AMD EPYC).", "r²SCAN+rVV10 single point, 4 runs (4 atoms): from 3 s (384 k-points, light settings) to 23 s (100 k-points, spin-polarised) on 4 vCPUs, summing to 60 s.", "r²SCAN+rVV10 relaxation (4 atoms, 384 k-points, 11 steps): 71 s on 4 vCPUs (AMD EPYC).", "r²SCAN+rVV10 relaxation (4 atoms, 2,250 k-points, 7 steps): 83 s on 16 vCPUs (Intel Xeon).", "r²SCAN+rVV10 single point with band energies (4 atoms, 432 k-points, bands at 214 k-points): 28 s on 4 vCPUs (Intel Xeon).", "r²SCAN+rVV10 single point with density of states (4 atoms, 1,600 k-points): 43 s on 4 vCPUs (Intel Xeon).", "r²SCAN+rVV10+SOC single point with density of states (4 atoms, 1,600 k-points): 1.9 min on 16 vCPUs (AMD EPYC).", "Together these used 67 vCPU-minutes."]}}